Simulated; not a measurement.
{"title": "SiCl₂(g) + Cl* → SiCl₃*, at a surface Si atom on Cl-covered Si(001)-2×1, strained by −3.0% in its plane", "sort": "insertion in a surface bond", "process": "epitaxy on Si from the vapour, or its doping, pretreatment or contamination", "equation": "SiCl₂(g) + Cl* → SiCl₃*", "surface": "Cl-covered Si(001)-2×1, strained by −3.0% in its plane: rows of dimers, eight to a cell. Each dangling bond bears Cl. The site is a surface Si atom. In the equation, * marks a group on the surface.", "molecules": ["dichlorosilylene"], "series": [{"series": "insertion in a surface bond, as the strain changes (reaction: SiCl₂(g) + Cl* → SiCl₃*; crystal: Si; face: (001)-2×1; cover of the other sites: Cl; at a surface Si atom)", "what_changes": "the strain", "here": "strained by −3.0% in its plane"}], "method": {"slab": "The slab has 7 atomic layers, and was built, before its strain, at the bulk's r²SCAN+rVV10 lattice constants. Its lowest two layers are held, as is the underside's ending of H. The top's reconstruction and cover were chosen, and weren't tested against others. For this record DFT relaxed all but the 64 held atoms of the slab's 160 (Si₁₁₂H₃₂Cl₁₆), in a periodic cell of 14.91 by 14.91 Å at 90° (2.22 nm²) that is 27.5 Å high.", "dft": "Plane-wave PAW DFT in our DFT code, with a cutoff of 510 eV (around which the plane waves fade out), the single k-point (0.25, 0.25), Gaussian smearing of 0.02 eV and a dipole correction. Each gas is one molecule in a box, at the same cutoff. Structures were converged on r²SCAN+rVV10's own forces, to 0.03 eV/Å unless a doubt says otherwise, by our optimiser, in which a learned potential only chooses the next point. Each energy is then a single point with a search for lower electronic states, magnetic ones included. The values in HSE06-D3(BJ), rev-vdW-DF2, RPBE and ωB97M-V are such single points on r²SCAN+rVV10's structures, and not those methods' own minima or saddles. RPBE has no dispersion term, so can put a state that dispersion binds, as it does a large adsorbed molecule, far too high.", "search": "Paths were searched with the potential PET-MAD (PET-MAD-S 1.6, learned from r²SCAN without spin), with D3(BJ) added. From 1 choice of reacting atoms it relaxed 96 poses with the bonds half made, tried to climb from 2 of them to saddles, and drove the bonds from 10 other starts, and found 10 paths, repeats included. One of the lowest paths was then tried in DFT. Each saddle has a negative curvature in DFT, and was followed down on both sides. A lower path, or another reaction altogether, may exist. Any barrier between the gas and the path's start wasn't searched for in DFT.", "clusters": "A value “on a cluster” is the slab's in ωB97M-V, plus the named method's less ωB97M-V's on H9Cl3Si5, which is cut from each structure around the reacting atoms, with H on its 9 cut bonds. A gas is its own cluster. Those runs are our DFT code's, all-electron and scalar-relativistic, with the functionals in x2c-TZVPPall with added diffuse functions, and with no counterpoise correction. CCSD(T) is on restricted Hartree–Fock orbitals, with a frozen core and frozen natural orbitals, in x2c-TZVPPall, and MP2 adds the step to x2c-QZVPPall with diffuse functions, without extrapolating. Whatever the cluster leaves out, such as most of a molecule's binding by dispersion, stays the hybrid's. As a test of the cut, the change from r²SCAN+rVV10 to ωB97M-V in the barrier differs by 0.01 eV between cluster and slab, or 1% of that value.", "zero_point_terms": "They are harmonic, from the vibrations of 8 atoms at and around the reacting bonds, with all the others held. Each is for r²SCAN+rVV10's own states, and needn't suit a method whose value is between others.", "warnings": "The optimiser's points go through the program's interface for dynamics, which can warn of a trajectory's energy whenever the search jumps to an unrelated structure. A real change of electronic state at a given structure shows against its single point, and is then listed as a doubt."}, "known_errors": ["This sort of step hasn't been checked against measurements. Where 17 of our saddles' energies from the gas were set against experiments, mostly for small molecules on silicon and metals, r²SCAN+rVV10 was off by 0.38 eV on average (70% of their mean size), and too low in 16. On the same structures the error was 0.30 eV (55%) in rev-vdW-DF2, 0.28 eV (51%) in RPBE.", "In 94 random steps of this kind, a second search with two to four times the tries found a path more than 0.1 eV lower, or one with no barrier, in 6, where barriers averaged 1.0 eV. Six slower ones hadn't ended, and neither search can find a mechanism that wasn't among its routes.", "On our structures, mostly of non-metals, VASP's single points repeated 133 of r²SCAN+rVV10's barriers to 0.008 eV on average (1% of their mean size), and 159 reaction energies to 0.012 eV (1%). A finer k-mesh moved such values by under 0.01 eV on average (under 1%), and by 0.17 eV at most.", "Energies are electronic ones, extrapolated to no smearing, with no zero-point, thermal or entropy terms and no spin–orbit coupling. They hold for this slab and coverage, and the slab's size wasn't varied for this case."], "reacting_bonds": {"site_and_mechanism": "the Si atom enters the Si–Cl bond", "bonds_to_form": ["Si161–Si11", "Si161–Cl159"], "bonds_to_break": ["Si11–Cl159"]}, "outcome": "One saddle was found on the path.", "values": [{"quantity": "barrier", "definition": "The energy of the saddle less that of the path's start.", "eV": {"r²SCAN+rVV10": 0.4, "CCSD(T) on a cluster": 0.64, "HSE06-D3(BJ)": 0.43, "rev-vdW-DF2": 0.47, "RPBE": 0.98, "ωB97M-V": 0.64}, "agreement": "The slab's 4 methods with dispersion span 0.24 eV, or 60% of r²SCAN+rVV10's value.", "zero_point_term_to_add_eV": {"r²SCAN+rVV10": 0.01}}, {"quantity": "saddle's energy from the gas", "definition": "The energy of the saddle less that of the reactants apart. It's negative where the saddle lies below the gas's level.", "eV": {"r²SCAN+rVV10": 0.11, "CCSD(T) on a cluster": 0.34, "HSE06-D3(BJ)": 0.05, "rev-vdW-DF2": 0.2, "RPBE": 1.12, "ωB97M-V": 0.31}, "agreement": "The slab's 4 methods with dispersion agree on the sign, and span 0.26 eV, or 236% of r²SCAN+rVV10's value. RPBE, without dispersion, has the same sign as r²SCAN+rVV10.", "zero_point_term_to_add_eV": {"r²SCAN+rVV10": 0.02}}, {"quantity": "reverse barrier", "definition": "The energy of the saddle less that of the path's end.", "eV": {"r²SCAN+rVV10": 1.54, "CCSD(T) on a cluster": 1.73, "HSE06-D3(BJ)": 1.56, "rev-vdW-DF2": 1.27, "RPBE": 1.13, "ωB97M-V": 1.57}, "agreement": "The slab's 4 methods with dispersion span 0.30 eV, or 19% of r²SCAN+rVV10's value.", "zero_point_term_to_add_eV": {"r²SCAN+rVV10": -0.05}}, {"quantity": "largest rise", "definition": "Each method's own largest rise from one state to a later one, between the reactants and the products, among the states that it calculated. In r²SCAN+rVV10 it's from the path's start to the saddle.", "eV": {"r²SCAN+rVV10": 0.4, "CCSD(T) on a cluster": 0.64, "HSE06-D3(BJ)": 0.43, "rev-vdW-DF2": 0.47, "RPBE": 1.12, "ωB97M-V": 0.64}, "agreement": "The slab's 4 methods with dispersion span 0.24 eV, or 60% of r²SCAN+rVV10's value.", "zero_point_term_to_add_eV": {"r²SCAN+rVV10": 0.01}}, {"quantity": "adsorption energy", "definition": "The energy of the path's start less that of the reactants apart. It's negative where the gas binds, before it reacts. Only places near the reacting sites were searched.", "eV": {"r²SCAN+rVV10": -0.29, "CCSD(T) on a cluster": -0.3, "HSE06-D3(BJ)": -0.38, "rev-vdW-DF2": -0.27, "RPBE": 0.14, "ωB97M-V": -0.32}, "agreement": "The slab's 4 methods with dispersion agree on the sign, and span 0.11 eV, or 38% of r²SCAN+rVV10's value. RPBE, without dispersion, has the opposite sign to r²SCAN+rVV10.", "zero_point_term_to_add_eV": {"r²SCAN+rVV10": 0.01}}, {"quantity": "reaction energy", "definition": "The energy of the path's end less that of the reactants apart. It's negative where the step releases energy. The product is the minimum in which this path ends, and may not be the lowest.", "eV": {"r²SCAN+rVV10": -1.43, "CCSD(T) on a cluster": -1.39, "HSE06-D3(BJ)": -1.51, "rev-vdW-DF2": -1.08, "RPBE": 0.0, "ωB97M-V": -1.26}, "agreement": "The slab's 4 methods with dispersion agree on the sign, and span 0.43 eV, or 30% of r²SCAN+rVV10's value.", "zero_point_term_to_add_eV": {"r²SCAN+rVV10": 0.07}}], "rate_constants": {"about": "log₁₀ of rates in s⁻¹ over one saddle at one site, by harmonic transition-state theory. Each takes its method's energies, and r²SCAN+rVV10's quantum vibrations of the atoms that the zero-point terms cover, with those under 50 cm⁻¹ raised to that. The spread is that of the methods with dispersion. It isn't the whole error, since tunnelling, other paths, anharmonic motion and the other atoms' entropy are left out. None is given where a barrier is too low for the theory, or from a molecule that the method binds by under 3kT. They haven't been checked against measurements, and aren't rates of growth or etching.", "tables": [{"of": "From the gas over the saddle. It's for a free site and an ideal gas at 1 Torr, and holds while adsorbed molecules mostly desorb again. None is given where they would mostly fill the site.", "rates": [{"celsius": 400, "log10_per_second": {"r²SCAN+rVV10": -0.5, "CCSD(T) on a cluster": -2.2, "HSE06-D3(BJ)": 0.0, "rev-vdW-DF2": -1.1, "RPBE": -8.0, "ωB97M-V": -2.0}, "spread_in_decades": 2.2}, {"celsius": 600, "log10_per_second": {"r²SCAN+rVV10": -0.1, "CCSD(T) on a cluster": -1.4, "HSE06-D3(BJ)": 0.3, "rev-vdW-DF2": -0.6, "RPBE": -5.9, "ωB97M-V": -1.2}, "spread_in_decades": 1.7}, {"celsius": 800, "log10_per_second": {"r²SCAN+rVV10": 0.2, "CCSD(T) on a cluster": -0.8, "HSE06-D3(BJ)": 0.5, "rev-vdW-DF2": -0.2, "RPBE": -4.5, "ωB97M-V": -0.7}, "spread_in_decades": 1.3}, {"celsius": 1000, "log10_per_second": {"r²SCAN+rVV10": 0.5, "CCSD(T) on a cluster": -0.4, "HSE06-D3(BJ)": 0.7, "rev-vdW-DF2": 0.1, "RPBE": -3.5, "ωB97M-V": -0.3}, "spread_in_decades": 1.1}]}, {"of": "From the path's start over the saddle. The molecule can desorb instead, so this doesn't rank gases by how readily they react.", "rates": [{"celsius": 400, "log10_per_second": {"r²SCAN+rVV10": 8.4, "CCSD(T) on a cluster": 6.6, "HSE06-D3(BJ)": 8.2, "rev-vdW-DF2": 7.9, "RPBE": null, "ωB97M-V": 6.6}, "spread_in_decades": 1.8}, {"celsius": 600, "log10_per_second": {"r²SCAN+rVV10": 9.0, "CCSD(T) on a cluster": 7.7, "HSE06-D3(BJ)": 8.9, "rev-vdW-DF2": 8.7, "RPBE": null, "ωB97M-V": 7.7}, "spread_in_decades": 1.3}, {"celsius": 800, "log10_per_second": {"r²SCAN+rVV10": null, "CCSD(T) on a cluster": 8.3, "HSE06-D3(BJ)": 9.3, "rev-vdW-DF2": null, "RPBE": null, "ωB97M-V": 8.4}}, {"celsius": 1000, "log10_per_second": {"r²SCAN+rVV10": null, "CCSD(T) on a cluster": null, "HSE06-D3(BJ)": 9.7, "rev-vdW-DF2": null, "RPBE": null, "ωB97M-V": null}}]}, {"of": "Backwards from the path's end over the saddle.", "rates": [{"celsius": 400, "log10_per_second": {"r²SCAN+rVV10": 2.1, "CCSD(T) on a cluster": 0.7, "HSE06-D3(BJ)": 2.0, "rev-vdW-DF2": 4.1, "RPBE": 5.2, "ωB97M-V": 1.9}, "spread_in_decades": 3.4}, {"celsius": 600, "log10_per_second": {"r²SCAN+rVV10": 4.8, "CCSD(T) on a cluster": 3.7, "HSE06-D3(BJ)": 4.7, "rev-vdW-DF2": 6.3, "RPBE": 7.2, "ωB97M-V": 4.6}, "spread_in_decades": 2.6}, {"celsius": 800, "log10_per_second": {"r²SCAN+rVV10": 6.4, "CCSD(T) on a cluster": 5.5, "HSE06-D3(BJ)": 6.3, "rev-vdW-DF2": 7.7, "RPBE": 8.4, "ωB97M-V": 6.3}, "spread_in_decades": 2.2}, {"celsius": 1000, "log10_per_second": {"r²SCAN+rVV10": 7.5, "CCSD(T) on a cluster": 6.8, "HSE06-D3(BJ)": 7.5, "rev-vdW-DF2": 8.6, "RPBE": 9.2, "ωB97M-V": 7.4}, "spread_in_decades": 1.8}]}]}, "states": {"about": "All of these are r²SCAN+rVV10's, unless a key names another method. An atom's number is its place in the cell, and a bonded neighbour is any atom within about 1.3 times the sum of the covalent radii, which at a saddle can be a mere contact. Energies count from the surface before the step, with any arriving gas far away. An imaginary wavenumber is from DFT's curvature along a direction that the optimiser's model gave, so its size is a lower limit. Bader's charges are left out where their basins were doubtful, and on a slab with covalent bonds between like atoms, where their signs can mislead. Löwdin's are on another scale, and are too positive by the electrons that their orbitals miss, as their mean shows. A slab's gap and edges are those of the whole thin slab at its k-points, surface states and underside included, so they aren't the material's own. Those points omit Γ, so they can overstate even the slab's gap, and serve only to compare states. Where a molecule has no bound empty level, its LUMO is a state of its box. The dipole is the whole cell's, and is positive where its positive end is on top.", "in_order": [{"state": "the surface before the step", "is": "a minimum", "lengths_Å": {"Si11–Cl159": 2.05}, "bonded_neighbours_Å": {"Si11": "Cl159 2.05, Si23 2.32, Si27 2.32, Si12 2.40", "Cl159": "Si11 2.05"}, "loewdin_charges_e": {"Si11": 0.37, "Cl159": -0.19, "mean of all atoms": 0.04}, "gap_eV": {"r²SCAN+rVV10": 1.55, "HSE06-D3(BJ)": 2.03}, "band_edges_from_the_vacuum_eV": {"r²SCAN+rVV10": {"highest_filled": -6.12, "lowest_empty": -4.57}, "HSE06-D3(BJ)": {"highest_filled": -6.48, "lowest_empty": -4.44}}, "dipole_e_Å": -1.08}, {"state": "the arriving gas", "is": "a molecule of SiCl₂", "bonded_neighbours_Å": {"Si161": "Cl162 2.08, Cl163 2.08"}, "loewdin_charges_e": {"Si161": 0.6, "mean of all atoms": 0.06}, "homo_lumo_gap_eV": {"r²SCAN+rVV10": 3.3, "HSE06-D3(BJ)": 4.12}}, {"state": "the path's start", "is": "a minimum", "energy_eV": -0.29, "lengths_Å": {"Si161–Si11": 4.7, "Si161–Cl159": 3.19, "Si11–Cl159": 2.07}, "bonded_neighbours_Å": {"Si11": "Cl159 2.07, Si27 2.32, Si23 2.32, Si12 2.39", "Cl159": "Si11 2.07", "Si161": "Cl163 2.09, Cl162 2.09"}, "loewdin_charges_e": {"Si11": 0.36, "Cl159": -0.17, "Si161": 0.55, "mean of all atoms": 0.04}, "gap_eV": {"r²SCAN+rVV10": 1.55, "HSE06-D3(BJ)": 2.03}, "dipole_e_Å": -1.29}, {"state": "the saddle", "is": "a saddle", "energy_eV": 0.11, "lengths_Å": {"Si161–Si11": 2.69, "Si161–Cl159": 2.45, "Si11–Cl159": 2.24}, "angles_deg": {"Cl159–Si11–Si161": 59, "Si11–Cl159–Si161": 70}, "imaginary_wavenumber_per_cm": 98, "bonded_neighbours_Å": {"Si11": "Cl159 2.24, Si27 2.34, Si23 2.36, Si12 2.43", "Cl159": "Si11 2.24, Si161 2.45", "Si161": "Cl163 2.07, Cl162 2.07, Cl159 2.45"}, "loewdin_charges_e": {"Si11": 0.26, "Cl159": -0.14, "Si161": 0.62, "mean of all atoms": 0.04}, "gap_eV": {"r²SCAN+rVV10": 1.52, "HSE06-D3(BJ)": 1.99}, "dipole_e_Å": -1.09}, {"state": "the path's end", "is": "a minimum", "energy_eV": -1.43, "lengths_Å": {"Si161–Si11": 2.36, "Si161–Cl159": 2.04, "Si11–Cl159": 3.45}, "bonded_neighbours_Å": {"Si11": "Si27 2.34, Si23 2.35, Si161 2.36, Si12 2.40", "Cl159": "Si161 2.04", "Si161": "Cl162 2.03, Cl163 2.03, Cl159 2.04, Si11 2.36"}, "loewdin_charges_e": {"Si11": -0.04, "Cl159": -0.2, "Si161": 0.93, "mean of all atoms": 0.04}, "gap_eV": {"r²SCAN+rVV10": 1.57, "HSE06-D3(BJ)": 2.05}, "dipole_e_Å": -1.03}]}, "structures": {"about": "Positions in Å of the reacting groups and the atoms that hold them, with the vacuum along +z. The slab is periodic in its plane, so two bonded atoms may be printed a cell apart. The minima and saddles are r²SCAN+rVV10's.", "the path's start": "Si11 8.13 7.46 15.17; Si12 10.52 7.46 15.19; Si23 7.53 5.59 13.93; Si27 7.53 9.33 13.93; Cl159 7.37 7.43 17.09; Si161 8.76 8.78 19.63; Cl162 6.78 9.13 20.22; Cl163 9.05 6.84 20.34", "the saddle": "Si11 8.13 7.49 15.30; Si12 10.56 7.44 15.18; Si23 7.57 5.64 13.94; Si27 7.53 9.32 13.97; Cl159 6.45 7.04 16.70; Si161 8.34 7.97 17.94; Cl162 7.32 8.94 19.45; Cl163 8.93 6.22 18.85", "the path's end": "Si11 8.16 7.48 15.31; Si12 10.56 7.48 15.19; Si23 7.55 5.60 14.05; Si27 7.52 9.31 13.99; Cl159 5.80 5.80 17.19; Si161 7.34 7.10 17.49; Cl162 6.61 8.62 18.62; Cl163 8.77 6.17 18.60"}, "run_times": ["relaxations with the learned potential PET-MAD and D3(BJ) (160 atoms): 47 s on 8 vCPUs (AMD EPYC).", "search for the step's paths with the learned potential PET-MAD and D3(BJ) (163 atoms): 989 s on 16 vCPUs (AMD EPYC).", "r²SCAN+rVV10 relaxation in our DFT code, with the learned potential PET-MAD choosing the steps, 2 runs (160 to 163 atoms): 71 to 81 s each on 16 vCPUs (Intel Xeon).", "r²SCAN+rVV10 single point in our DFT code, with a search for lower electronic states, 5 runs (160 to 163 atoms): 161 to 514 s each on 16 vCPUs (AMD EPYC, Intel Xeon).", "r²SCAN+rVV10 relaxation of a molecule in our DFT code, with the learned potential PET-MAD choosing the steps (3 atoms): 15 s on 8 vCPUs (AMD EPYC).", "r²SCAN+rVV10 single point of a molecule in our DFT code, with a search for lower electronic states (3 atoms): 24 s on 8 vCPUs (AMD EPYC).", "r²SCAN+rVV10 search for saddles and their ends in our DFT code, with the learned potential PET-MAD choosing the steps (163 atoms): 660 s on 16 vCPUs (Intel Xeon).", "rev-vdW-DF2 single point of a molecule in our DFT code, with a search for lower electronic states (3 atoms): 11 s on 8 vCPUs (AMD EPYC).", "RPBE single point of a molecule in our DFT code, with a search for lower electronic states (3 atoms): 6 s on 8 vCPUs (AMD EPYC).", "HSE06-D3(BJ) single point of a molecule in our DFT code, with a search for lower electronic states (3 atoms): 16 s on 8 vCPUs (AMD EPYC).", "ωB97M-V single point of a molecule in our DFT code, with a search for lower electronic states (3 atoms): 31 s on 8 vCPUs (AMD EPYC).", "rev-vdW-DF2 single point in our DFT code, with a search for lower electronic states (160 atoms): 90 s on 16 vCPUs (AMD EPYC).", "RPBE single point in our DFT code, with a search for lower electronic states (160 atoms): 55 s on 16 vCPUs (AMD EPYC).", "HSE06-D3(BJ) single point in our DFT code, with a search for lower electronic states (160 atoms): 673 s on 16 vCPUs (AMD EPYC).", "a run of our DFT code that needed more memory, 2 runs (160 to 163 atoms): 708 to 1,595 s each on 16 vCPUs (AMD EPYC, Intel Xeon).", "ωB97M-V single point in our DFT code, with a search for lower electronic states (160 atoms): 2,613 s on 32 vCPUs (AMD EPYC 9755).", "rev-vdW-DF2 single points on 3 structures in our DFT code, with a search for lower electronic states (163 atoms): 934 s on 16 vCPUs (Intel Xeon).", "RPBE single points on 3 structures in our DFT code, with a search for lower electronic states (163 atoms): 364 s on 16 vCPUs (Intel Xeon).", "HSE06-D3(BJ) single points on 3 structures in our DFT code, with a search for lower electronic states (163 atoms): 1,900 s on 16 vCPUs (AMD EPYC).", "ωB97M-V single points on 3 structures in our DFT code, with a search for lower electronic states (163 atoms): 12,955 s on 32 vCPUs (Intel Xeon).", "r²SCAN+rVV10 force constants by finite differences in our DFT code, 4 runs (160 to 163 atoms): 336 to 1,697 s each on 16 vCPUs (AMD EPYC, AMD EPYC 9755, Intel Xeon).", "r²SCAN+rVV10 force constants by finite differences in our DFT code (3 atoms): 42 s on 8 vCPUs (AMD EPYC).", "single points of a molecule or a capped cluster in HSE06-D3(BJ), ωB97M-V, r²SCAN+rVV10, in a triple-zeta basis, in our DFT code, 5 runs (3 to 17 atoms): 6 to 49 s each on 8 vCPUs (AMD EPYC, Intel Xeon).", "CCSD(T) of a molecule or a capped cluster in a triple-zeta basis, with MP2 in a quadruple-zeta one, in our DFT code, 2 runs (3 to 14 atoms): 19 to 110 s each on 8 vCPUs (Intel Xeon).", "CCSD(T) of a molecule or a capped cluster in a triple-zeta basis, with MP2 in a quadruple-zeta one, in our DFT code, 3 runs (17 atoms): 60 to 214 s each on 16 vCPUs (AMD EPYC, Intel Xeon)."]}